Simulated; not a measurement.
{"step": "cyclo[C(CH2CH3)CH2CH2CH2CH]* → cyclo[C(CH2CH3)CH2CH2CHCH]* + H*", "face": "δ-Ni₂Si(100)", "about": "Part of a network of reactions for the thermal atomic layer deposition of Ni2Si on itself. The slab was cut from the crystal at rev-vdW-DF2's lattice (a = 5.016, b = 3.715, c = 7.040 Å), and is 6.9 Å thick, with its lowest 44% of atoms held and Ni outermost. In rev-vdW-DF2 it had the lowest surface energy, by only 1 to 3%, of 57 endings of 9 low-index faces that aren't polar, each in its smallest cell, at chemical potentials midway between those of the film's equilibria with its two neighbouring solids. In rev-vdW-DF2's tests of this slab with Cl, CO and an adatom, a finer k-mesh than the energies' moved an energy of adsorption by up to 0.007 eV (0.5%), a wider cell (where the site was the same) by 0.009 eV (0.7%), and more held layers by 0.07 eV (5.0%), where the percentages are of those energies' mean size. The film is taken to be this form of the crystal, though it may grow in another, or be amorphous.", "method": "Plane-wave PAW DFT in our DFT code. rev-vdW-DF2 made the structures and vibrations, from starts that learned potentials proposed, and r²SCAN+rVV10, optB88-vdW and RPBE are single points on those structures. optB88-vdW is close kin to rev-vdW-DF2, so their agreement shows little, and RPBE has no dispersion, so it binds large fragments too weakly. A star marks what is adsorbed. Each fragment is alone in its cell on a clean face, where a film that grows is crowded and rough. Energies are electronic, with no zero-point energy unless they say so. The slab is Ni48Si24, with its lowest 32 atoms held, in a cell of 1.05 nm² by 25 Å, with a dipole correction. Its k-mesh is 2×2 shifted for structures and 3×3 for energies, which are extrapolated from a Gaussian smearing of 0.2 eV. Each energy had a search for lower electronic states. rev-vdW-DF2's also tested for a magnet, and the other methods have spin only where it found one. Wavenumbers are with the slab held still, so by the reduced mass the stretch of a bond to one of its atoms is too low, by up to about half where that atom is much the lighter. Reactants and products are each at their lowest found, and apart, from runs that aren't among those timed here. Free molecules and solids were relaxed in rev-vdW-DF2 too, in cells and meshes of their own, and each method has one cutoff for them and the slab. Atoms count as bonded within 1.22 times the sum of their covalent radii plus 0.1 Å, and hollows of different stacking aren't told apart.", "search": "The learned potential PET-MAD began 18 scans and 40 guesses with the bonds half made, and refined the lowest, which it also tried at 24 other places. Another learned potential climbed from 32 copies of the lowest tops. DFT tried 3 of the lowest paths, and a lower one may exist. Moves between sites and conformers are taken to be faster than the step. One calculator jumped between all these structures, which is the likely cause of any warning on its trajectory's energy.", "known_errors": ["Against 15 barriers of small molecules on Ru, Rh, Ir and NiAl, derived from measurements (three are those of functionals that match molecular beams, one of them RPBE), the mean absolute error was 0.41 eV (46% of the mean size) in rev-vdW-DF2, 0.50 (55%) in r²SCAN+rVV10, 0.35 (39%) in optB88-vdW and 0.16 (18%) in RPBE. On average rev-vdW-DF2 put the 7 from the gas 0.56 eV (77%) too low, the 5 splittings on the surface 0.29 eV (31%) too low and the 3 recombinations 0.28 eV (22%) too high. In rev-vdW-DF2, 29 differences between them of over 0.2 eV (0.87 on average) were 58% off, and 86% had the right sign. So rev-vdW-DF2 missed our pass mark (0.2 eV and 25%, with differences under 50% off and 85% right in sign). RPBE met it. Trends between faces are barely tested. No measured case had a halogen, a precursor or a large ligand, or was on Mo or a silicide.", "A random 162 steps were searched again on PET-MAD alone, about three times as hard and from another seed. In rev-vdW-DF2 its top was over 0.1 eV lower (about 14% of a typical barrier) in 24, and that much higher in 11. Only 10 of the lower ones were converged saddles that lead to the products, and those were at most 0.5 eV lower.", "As a test of the program alone, VASP made r²SCAN+rVV10 single points on the same structures for 1099 steps of smaller fragments without spin. Its barriers differed from our DFT code's by a mean 0.004 eV (0.6% of their mean size), and by at most 0.03."], "outcome": "The top is a saddle that was converged on DFT's forces, with a negative curvature along its mode. DFT relaxations from its two sides gave the structures before and after it. Those could stop at 0.05 eV/Å, so either may be a shelf and no true minimum.", "top_above_the_reactants_eV": {"rev-vdW-DF2": 0.84, "r²SCAN+rVV10": 0.87, "optB88-vdW": 0.94, "RPBE": 0.93, "range": "0.10 eV, 11% of their mean size (0.10 eV without RPBE)"}, "top_above_the_free_molecule_eV": {"rev-vdW-DF2": -0.8, "r²SCAN+rVV10": -1.01, "optB88-vdW": -0.71, "RPBE": 0.75, "range": "1.76 eV, 215% of their mean size (0.30 eV without RPBE)", "signs": "differ, but only by RPBE's"}, "reaction_energy_eV": {"rev-vdW-DF2": 0.37, "r²SCAN+rVV10": 0.37, "optB88-vdW": 0.44, "RPBE": 0.4, "range": "0.07 eV, 18% of their mean size (0.07 eV without RPBE)", "signs": "agree"}, "rates": {"about": "By transition-state theory, at kT/h over the highest in free energy of the top and the two sides, with no tunnelling, diffusion or count of equivalent paths. Where two fragments meet, a constant is per site, and is to be multiplied by both coverages. The adsorbate's atoms vibrate harmonically on a rigid slab, with imaginary modes and those under 50 cm⁻¹ raised to that, which understates the entropy of what is loosely bound.", "°C": [200, 300, 400], "forward": {"rev-vdW-DF2_zero_point_change_to_the_top_eV": -0.16, "rev-vdW-DF2_prefactor_over_the_top_at_300_°C_per_s": "9.0e+12", "log10_rate_constant_per_s": {"rev-vdW-DF2": [5.6, 6.9, 7.9], "r²SCAN+rVV10": [5.3, 6.7, 7.7], "optB88-vdW": [4.6, 6.1, 7.2], "RPBE": [4.6, 6.2, 7.3], "range": [1.0, 0.8, 0.7], "range_without_RPBE": [1.0, 0.8, 0.7]}}, "backward": {"rev-vdW-DF2_zero_point_change_to_the_top_eV": -0.02, "rev-vdW-DF2_prefactor_over_the_top_at_300_°C_per_s": "3.0e+12", "log10_rate_constant_per_s": {"rev-vdW-DF2": [7.5, 8.4, 9.1], "r²SCAN+rVV10": [7.2, 8.2, 8.8], "optB88-vdW": [7.3, 8.3, 8.9], "RPBE": [7.0, 8.0, 8.7], "range": [0.5, 0.4, 0.4], "range_without_RPBE": [0.3, 0.2, 0.3]}}, "from_the_gas": {"about": "Of an ideal gas that is trapped at every collision, and then either leaves or takes this step, on 15 sites a nm².", "collisions_per_site_and_s_at_10_Pa": [8200.0, 7500.0, 6900.0], "log10_chance_per_collision": {"rev-vdW-DF2": [0.0, 0.0, 0.0], "r²SCAN+rVV10": [0.0, 0.0, 0.0], "optB88-vdW": [0.0, 0.0, 0.0], "RPBE": [-12.1, -10.9, -9.9], "range": [12.1, 10.9, 9.9], "range_without_RPBE": [0.0, 0.0, 0.0]}}}, "in_rev-vdW-DF2": {"apart": {"cyclo[C(CH2CH3)CH2CH2CH2CH]*": "C to 1 Ni (×2)", "cyclo[C(CH2CH3)CH2CH2CHCH]*": "C to 1 Ni (×2)", "H*": "H to 2 Ni"}, "along_the_path": {"before": {"eV_against_the_top_on_the_structures_mesh": -0.8, "parting_C11–H12_Å": 1.12, "bonded": "H to 1 Ni; C to 1 Ni (×2)"}, "top": {"eV_against_the_top_on_the_structures_mesh": 0.0, "parting_C11–H12_Å": 1.63, "bonded": "C to 1 Ni (×3); H to 1 Ni"}, "after": {"eV_against_the_top_on_the_structures_mesh": -0.33, "parting_C11–H12_Å": 2.52, "bonded": "C to 1 Ni (×3); H to 2 Ni"}}, "at_the_top": {"bonds_to_the_slab_Å": {"C8–Ni(s)": [2.07], "C9–Ni(s)": [2.13], "C11–Ni(s)": [2.19], "H12–Ni(s)": [1.54]}, "own_bonds_Å": {"C1–C5": 1.52, "C5–C8": 1.52, "C8–C9": 1.42, "C9–C11": 1.48, "C11–C14": 1.55, "C8–C17": 1.52, "C14–C17": 1.54}, "bader_charge_e": -0.21, "bader_charges_e": {"C1": 0.03, "C5": 0.06, "C8": -0.1, "C9": -0.11, "C11": -0.12, "C14": 0.03, "C17": 0.04}, "work_function_eV": {"clean": 4.95, "with_it": 4.12}, "d_band_centre_of_the_bonded_atoms_when_clean_eV": -1.33, "largest_move_of_a_slab_atom_Å": 0.45, "wavenumbers_cm-1": "854i 62 87 97 147 161 176 187 219 247 298 371 404 471 570 605 674 729 787 833 876 881 924 936 964 999 1018 1028 1048 1114 1151 1189 1203 1235 1248 1260 1286 1307 1320 1370 1389 1405 1417 1424 1433 1719 2698 2859 2877 2913 2954 2974 2978 2981 2994 3027 3067", "structure_Å": "C1 0.00 0.00 2.80; H2 -1.00 -0.02 3.26; H3 0.64 0.69 3.37; H4 -0.11 0.46 1.78; C5 0.60 -1.40 2.69; H6 0.63 -1.82 3.72; H7 -0.07 -2.05 2.11; C8 2.01 -1.48 2.15; C9 2.59 -2.72 1.77; H10 2.02 -3.65 1.72; C11 4.05 -2.76 1.98; H12 5.31 -2.73 0.94; H13 4.38 -3.57 2.66; C14 4.42 -1.32 2.42; H15 4.87 -0.76 1.58; H16 5.17 -1.33 3.23; C17 3.09 -0.65 2.82; H18 3.08 0.42 2.55; H19 2.93 -0.72 3.91; Ni(s) 2.03 -1.54 0.08; Ni(s) 4.54 -3.78 0.10"}}, "notes": ["No barrier was sought between the gas and its adsorbed state."], "run_times": ["a search for a fragment's poses with the learned potential PET-MAD (91 atoms): 631 s on 16 vCPUs (AMD EPYC).", "a search for a step's saddles with the learned potential PET-MAD (91 atoms): 879 s on 16 vCPUs (AMD EPYC).", "rev-vdW-DF2 search for a saddle and its ends in our DFT code, with the learned potential PET-MAD choosing the steps (91 atoms): 668 s on 16 vCPUs (AMD EPYC).", "rev-vdW-DF2 relaxation of a slab in our DFT code (72 atoms): 23 s on 16 vCPUs (AMD EPYC).", "rev-vdW-DF2 single point on a slab in our DFT code, with a search for lower electronic states, 3 runs (72 to 91 atoms): 17 to 258 s each on 16 vCPUs (AMD EPYC).", "r²SCAN+rVV10 single point on a slab in our DFT code, with a search for lower electronic states, 2 runs (72 to 91 atoms): 100 to 424 s each on 16 vCPUs (AMD EPYC, Intel Xeon).", "optB88-vdW single point on a slab in our DFT code, with a search for lower electronic states, 2 runs (72 to 91 atoms): 37 to 138 s each on 16 vCPUs (AMD EPYC, Intel Xeon).", "RPBE single point on a slab in our DFT code, with a search for lower electronic states, 2 runs (72 to 91 atoms): 30 to 40 s each on 16 vCPUs (AMD EPYC).", "searches for saddles and their ends with a learned potential, and not DFT (91 atoms): 21 s on one shared H100.", "rev-vdW-DF2 force constants of an adsorbate by finite differences in our DFT code, 4 runs (91 atoms): 402 to 853 s each on 16 vCPUs (AMD EPYC, Intel Xeon)."]}